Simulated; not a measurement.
{"formula": "Ca3SnS4", "space_group": "P4/mmm", "property": "surface energy and band edges", "of": {"face": "(0 0 1)", "terminations": ["CaS, with CaS at 2.85 Å and CaS at 5.70 Å beneath it as cut", "SnS, with CaS at 2.90 Å beneath it as cut"]}, "method": {"name": "r²SCAN on a slab, with HSE06 for the band edges that are marked so", "program": "dft", "known_error": "In our tests on ten faces, ionisation energies were on average 0.4 eV off in HSE06 and 0.8 in r²SCAN, and up to 1.1 and 1.7 too low (MgO), and seven faces' affinities 0.3 and 0.4 eV off on average, and up to 0.9 and 1.2; the surface energy is untested."}, "notes": ["The cut breaks 6.1 Ca–S (2.88 Å) and 6.1 Sn–S (2.91 Å) bonds per nm², for the two new faces together.", "The slab's two sides differ, so its energy and stress are their means, and any pair of numbers is in the order of the terminations.", "The slab is bare and stoichiometric. A learned potential (PET-OMat) chose its cut and starting positions, from which r²SCAN relaxed it, with its middle held. A reconstruction may have been missed.", "The values leave out spin–orbit coupling."], "caution": "Some of these results are doubtful; see the notes after them.", "values": {"mean_surface_energy_J_per_m2": 0.32, "ionisation_energy_eV": [2.93, 4.26], "electron_affinity_eV": [2.38, 3.7], "ionisation_energy_hse06_eV": [3.08, 4.34], "electron_affinity_hse06_eV": [2.34, 3.6], "mean_tensile_surface_stress_averaged_over_directions_N_per_m": 0.9, "outer_atoms_move_out_from_slab_middle_A": [{"Ca": -0.1, "S": 0.03}, {"Sn": -0.09, "S": -0.21}]}, "structure": {"cell": {"a": 4.05, "c": 11.494}, "sites": [["Ca", "1a", 0, 0, 0], ["Ca", "2h", 0.5, 0.5, 0.2491], ["Sn", "1b", 0, 0, 0.5], ["S", "1c", 0.5, 0.5, 0], ["S", "1d", 0.5, 0.5, 0.5], ["S", "2g", 0, 0, 0.2468]], "relaxed_in": "r²SCAN", "starting_structure": "a calculated one from the Alexandria database", "slab": {"atoms": 16, "thickness_A": 23.0, "surface_cell": {"a": 4.05, "b": 4.05, "gamma": 90.0}}}, "ground_state": {"method": "r²SCAN", "program": "dft", "energy_above_hull_meV_per_atom": 34, "magnetic_order": "none"}, "notes_on_the_results": {"notes": ["The final run, on a finer mesh than the relaxation's, leaves forces of up to 0.11 eV/Å, so the moves are rough.", "Another cut of this face gives 0.37 J/m².", "The remaining notes are on the crystal's structure and ground state.", "At its size, the gap in r²SCAN is typically 20 to 40% too narrow, by our tests, and can be under half the real one."]}, "run_times": {"this_property": ["The learned potential PET-OMat, first guess at the structure, which DFT may not use (8 atoms): 9 s on 4 vCPUs (Intel Xeon).", "The learned potential PET-OMat, screening and relaxations of candidate slabs, 3 runs (at most 128 atoms): from 23 s (1 face) to 4.4 min (14 faces) on 16 vCPUs, summing to 5.9 min.", "r²SCAN single point, 16 runs: from 9 s (8 atoms, 75 k-points) to 83 s (32 atoms, 6 k-points, cell with vacuum) on 4 vCPUs (Intel Xeon), summing to 7.8 min.", "r²SCAN single point, 8 runs (cell with vacuum): from 22 s (64 atoms, 3 k-points) to 66 s (96 atoms, 4 k-points) on 16 vCPUs (Intel Xeon), summing to 5.2 min.", "r²SCAN relaxation in a fixed cell, 3 runs (cell with vacuum): from 15 s (8 atoms, 16 k-points, 4 steps) to 35 s (16 atoms, 8 k-points, 5 steps) on 4 vCPUs (Intel Xeon), summing to 80 s.", "r²SCAN relaxation in a fixed cell, 7 runs (cell with vacuum): from 21 s (32 atoms, 6 k-points, 4 steps) to 94 s (96 atoms, 3 k-points, 5 steps) on 16 vCPUs (Intel Xeon), summing to 5.2 min.", "r²SCAN single point with band energies, 5 runs (cell with vacuum): from 15 s (16 atoms, 49 k-points, bands at 23 k-points) to 4.2 min (96 atoms, 4 k-points, bands at 13 k-points) on 16 vCPUs (Intel Xeon), summing to 8.0 min.", "r²SCAN single point with band energies, 2 runs (8 atoms, bands at 1 k-point): 8 s (147 k-points) and 11 s (36 k-points) on 4 vCPUs (Intel Xeon).", "HSE06 single point with band energies (8 atoms, 147 k-points, bands at 4 k-points): 26 s on 16 vCPUs (Intel Xeon).", "HSE06 single point, 5 runs (cell with vacuum): from 20 s (8 atoms, 16 k-points) to 3.8 min (64 atoms, 3 k-points) on 16 vCPUs (Intel Xeon), summing to 6.5 min.", "Together these used 9.0 vCPU-hours.", "These runs were for 5 cuts of its faces together."]}}